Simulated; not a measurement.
{"material": "amorphous Si₀.₈In₀.₂O₁.₉ on 4H-SiC", "family": "amorphous insulators on GaN and silicon carbide", "design": {"channel": "4H-SiC", "host": "Si", "guest": "In", "share": 0.2, "nitrogen": 0}, "what": "one periodic stack of amorphous Si₀.₈In₀.₂O₁.₉ and 4H-SiC(0001), with two interfaces", "formula": "In8C120H24O88Si152", "method": "Quenched from the melt with the learned potential PET-MAD, and partly relaxed in r²SCAN with the channel's inner planes held. The barriers use this stack's line-up, HSE06 edges for the channel, and dielectric-dependent PBE0 edges for the vibrating glass. The channel is two mirrored halves, whose backs are capped with hydrogen and face each other across a gap.", "check_against_measurements": {"summary": "Barriers for holes were compared with 18 photoemission values from three groups, mostly of simple oxides on GaN. A change of insulator within one group's values was 0.63 eV off, against 1.03 eV for predicting no change, but among the metal oxides alone it was hardly better than predicting no change. Barriers for electrons failed the same check (1.6 eV off, no better than no change), and oxynitrides, the interface's own dipole and the other properties are unchecked.", "properties": {"barrier for holes": {"bar": "missed, with an error in a change of 0.63 eV, where 0.5 was allowed and predicting no change gives 1.03", "least_change_taken_as_resolved": "0.65 eV"}}, "failed": {"barrier for electrons": "an error in a change of 1.63 eV, against a bar of 0.50 and 1.60 for predicting no change"}}, "known_limit": "Against 12 measured cases on GaN and SiC, ten of this method's conduction edges were within about 0.8 eV, as often high as low. MgO's was about 3 eV too low, and that of an oxide of Al and Ti 1.5 eV too high. So a change in the barrier for electrons between insulators was no better than predicting none.", "caveats": ["By our own rule, a cell is partly crystallised if its cations' strongest Bragg peak is over half a perfect crystal's. Glassy ones have 0.15 to 0.4 of it, and some lie between.", "The hybrid's gaps of these glasses can miss those of real films by about 2 eV either way. Silica's is 9.9 eV against a measured 8.9 (Afanas'ev and Stesmans, 2000), and MgO's barriers on GaN are 2.3 eV for holes and 0.1 for electrons, against a measured 1.2 and 2.8 (Supardan and colleagues, 2019)."], "against_photoemission": "This very pair wasn't compared. In the check's SiO₂ on 4H-SiC, the insulator's conduction edge over the channel's valence edge is 0.13 eV above one group's measured value, and the barrier for holes is 0.88 eV above one group's measured value. This design may miss by another amount.", "quench_ps": 13.8, "partly_crystallised": false, "strongest_bragg_peak_of_the_cations": 0.211, "barriers_ev": {"electrons": 0.245, "holes": 3.71}, "r2scan_gap_at_one_k_point_ev": 0.052, "largest_force_left_ev_angstrom": 0.183, "structure_from_learned_potential": {"lattice_angstrom": [[9.228, 5.328, 0.0], [-9.228, 5.328, 0.0], [0.0, 0.0, 48.725]], "sites_fractional": [["Si", 0.0038, 0.5058, 0.5624], ["Si", 0.1564, 0.8288, 0.5627], ["Si", 0.9955, 0.9996, 0.5627], ["Si", 0.1656, 0.3378, 0.5642], ["Si", 0.3372, 0.6727, 0.5641], ["Si", 0.3393, 0.1735, 0.5646], ["Si", 0.4992, 0.5007, 0.562], ["Si", 0.6649, 0.8354, 0.5613], ["Si", 0.5, 0.0019, 0.5643], ["Si", 0.6667, 0.3368, 0.5603], ["Si", 0.8297, 0.6716, 0.5608], ["Si", 0.8301, 0.1704, 0.5626], ["C", 0.1692, 0.6699, 0.5493], ["C", 0.3297, 0.0005, 0.552], ["C", 0.167, 0.1688, 0.5521], ["C", 0.3322, 0.502, 0.5504], ["C", 0.501, 0.8375, 0.5494], ["C", 0.4988, 0.335, 0.5481], ["C", 0.6626, 0.668, 0.5484], ["C", 0.8321, 0.0037, 0.5493], ["C", 0.6645, 0.1682, 0.5492], ["C", 0.8357, 0.5055, 0.5495], ["C", 0.9969, 0.8365, 0.5482], ["C", 0.9994, 0.3361, 0.5501], ["Si", 0.1675, 0.6673, 0.511], ["Si", 0.3327, 0.0002, 0.512], ["Si", 0.1671, 0.1671, 0.5119], ["Si", 0.3329, 0.5003, 0.5114], ["Si", 0.5, 0.8341, 0.511], ["Si", 0.4991, 0.3331, 0.5103], ["Si", 0.6655, 0.6666, 0.5103], ["Si", 0.833, 0.0007, 0.5108], ["Si", 0.666, 0.1662, 0.5108], ["Si", 0.8342, 0.5012, 0.5107], ["Si", 0.9997, 0.834, 0.5103], ["Si", 0.0002, 0.3339, 0.5112], ["C", 0.1667, 0.5, 0.4979], ["C", 0.3333, 0.8333, 0.4979], ["C", 0.1667, 1.0, 0.4979], ["C", 0.3333, 0.3333, 0.4979], ["C", 0.5, 0.6667, 0.4979], ["C", 0.5, 0.1667, 0.4979], ["C", 0.6667, 0.5, 0.4979], ["C", 0.8333, 0.8333, 0.4979], ["C", 0.6667, 1.0, 0.4979], ["C", 0.8333, 0.3333, 0.4979], ["C", 0.0, 0.6667, 0.4979], ["C", 0.0, 0.1667, 0.4979], ["Si", 0.1667, 0.5, 0.4591], ["Si", 0.3333, 0.8333, 0.4591], ["Si", 0.1667, 1.0, 0.4591], ["Si", 0.3333, 0.3333, 0.4591], ["Si", 0.5, 0.6667, 0.4591], ["Si", 0.5, 0.1667, 0.4591], ["Si", 0.6667, 0.5, 0.4591], ["Si", 0.8333, 0.8333, 0.4591], ["Si", 0.6667, 1.0, 0.4591], ["Si", 0.8333, 0.3333, 0.4591], ["Si", 0.0, 0.6667, 0.4591], ["Si", 0.0, 0.1667, 0.4591], ["C", 0.1667, 0.6667, 0.4461], ["C", 0.3333, 0.0, 0.4461], ["C", 0.1667, 0.1667, 0.4461], ["C", 0.3333, 0.5, 0.4461], ["C", 0.5, 0.8333, 0.4461], ["C", 0.5, 0.3333, 0.4461], ["C", 0.6667, 0.6667, 0.4461], ["C", 0.8333, 0.0, 0.4461], ["C", 0.6667, 0.1667, 0.4461], ["C", 0.8333, 0.5, 0.4461], ["C", 0.0, 0.8333, 0.4461], ["C", 0.0, 0.3333, 0.4461], ["Si", 0.1667, 0.6667, 0.4074], ["Si", 0.3333, 0.0, 0.4074], ["Si", 0.1667, 0.1667, 0.4074], ["Si", 0.3333, 0.5, 0.4074], ["Si", 0.5, 0.8333, 0.4074], ["Si", 0.5, 0.3333, 0.4074], ["Si", 0.6667, 0.6667, 0.4074], ["Si", 0.8333, 0.0, 0.4074], ["Si", 0.6667, 0.1667, 0.4074], ["Si", 0.8333, 0.5, 0.4074], ["Si", 0.0, 0.8333, 0.4074], ["Si", 0.0, 0.3333, 0.4074], ["C", 1.0, 0.5, 0.3946], ["C", 0.1667, 0.8333, 0.3946], ["C", 0.0, 0.0, 0.3946], ["C", 0.1667, 0.3333, 0.3946], ["C", 0.3333, 0.6667, 0.3946], ["C", 0.3333, 0.1667, 0.3946], ["C", 0.5, 0.5, 0.3946], ["C", 0.6667, 0.8333, 0.3946], ["C", 0.5, 1.0, 0.3946], ["C", 0.6667, 0.3333, 0.3946], ["C", 0.8333, 0.6667, 0.3946], ["C", 0.8333, 0.1667, 0.3946], ["Si", 1.0, 0.5, 0.3557], ["Si", 0.1667, 0.8333, 0.3557], ["Si", 0.0, 0.0, 0.3557], ["Si", 0.1667, 0.3333, 0.3557], ["Si", 0.3333, 0.6667, 0.3557], ["Si", 0.3333, 0.1667, 0.3557], ["Si", 0.5, 0.5, 0.3557], ["Si", 0.6667, 0.8333, 0.3557], ["Si", 0.5, 1.0, 0.3557], ["Si", 0.6667, 0.3333, 0.3557], ["Si", 0.8333, 0.6667, 0.3557], ["Si", 0.8333, 0.1667, 0.3557], ["C", 0.1667, 0.6667, 0.3428], ["C", 0.3333, 0.0, 0.3428], ["C", 0.1667, 0.1667, 0.3428], ["C", 0.3333, 0.5, 0.3428], ["C", 0.5, 0.8333, 0.3428], ["C", 0.5, 0.3333, 0.3428], ["C", 0.6667, 0.6667, 0.3428], ["C", 0.8333, 0.0, 0.3428], ["C", 0.6667, 0.1667, 0.3428], ["C", 0.8333, 0.5, 0.3428], ["C", 0.0, 0.8333, 0.3428], ["C", 0.0, 0.3333, 0.3428], ["H", 0.1667, 0.6667, 0.3208], ["H", 0.3333, 0.0, 0.3208], ["H", 0.1667, 0.1667, 0.3208], ["H", 0.3333, 0.5, 0.3208], ["H", 0.5, 0.8333, 0.3208], ["H", 0.5, 0.3333, 0.3208], ["H", 0.6667, 0.6667, 0.3208], ["H", 0.8333, 0.0, 0.3208], ["H", 0.6667, 0.1667, 0.3208], ["H", 0.8333, 0.5, 0.3208], ["H", 0.0, 0.8333, 0.3208], ["H", 0.0, 0.3333, 0.3208], ["Si", 0.0028, 0.5021, 0.9999], ["Si", 0.1618, 0.8285, 0.9993], ["Si", 0.0079, 0.9959, 0.9969], ["Si", 0.1723, 0.336, 0.9981], ["Si", 0.3321, 0.6734, 0.0009], ["Si", 0.3394, 0.1678, 0.0011], ["Si", 0.501, 0.4981, 0.0015], ["Si", 0.6589, 0.827, 0.9995], ["Si", 0.4935, 1.0, 0.0007], ["Si", 0.6675, 0.3388, 0.003], ["Si", 0.8323, 0.6653, 0.9999], ["Si", 0.8265, 0.176, 0.9952], ["C", 0.1663, 0.6672, 0.0139], ["C", 0.3282, 0.9973, 0.0138], ["C", 0.1688, 0.1678, 0.0116], ["C", 0.3339, 0.5037, 0.0126], ["C", 0.4997, 0.8369, 0.0138], ["C", 0.5, 0.3344, 0.0153], ["C", 0.6656, 0.6661, 0.0135], ["C", 0.8337, 0.0024, 0.0073], ["C", 0.6641, 0.1667, 0.0129], ["C", 0.837, 0.5022, 0.0142], ["C", 0.9985, 0.8322, 0.0132], ["C", 0.0001, 0.3307, 0.0108], ["Si", 0.1664, 0.6669, 0.0519], ["Si", 0.332, 0.9991, 0.0518], ["Si", 0.1665, 0.1665, 0.0508], ["Si", 0.333, 0.5005, 0.0514], ["Si", 0.4999, 0.8339, 0.0519], ["Si", 0.4998, 0.3334, 0.0527], ["Si", 0.6667, 0.6667, 0.0517], ["Si", 0.834, 0.0012, 0.0496], ["Si", 0.6668, 0.1663, 0.0515], ["Si", 0.8347, 0.5011, 0.052], ["Si", 0.9999, 0.8334, 0.0513], ["Si", 0.9996, 0.3319, 0.0505], ["C", 0.1667, 0.5, 0.0645], ["C", 0.3333, 0.8333, 0.0645], ["C", 0.1667, 1.0, 0.0645], ["C", 0.3333, 0.3333, 0.0645], ["C", 0.5, 0.6667, 0.0645], ["C", 0.5, 0.1667, 0.0645], ["C", 0.6667, 0.5, 0.0645], ["C", 0.8333, 0.8333, 0.0645], ["C", 0.6667, 1.0, 0.0645], ["C", 0.8333, 0.3333, 0.0645], ["C", 0.0, 0.6667, 0.0645], ["C", 0.0, 0.1667, 0.0645], ["Si", 0.1667, 0.5, 0.1033], ["Si", 0.3333, 0.8333, 0.1033], ["Si", 0.1667, 1.0, 0.1033], ["Si", 0.3333, 0.3333, 0.1033], ["Si", 0.5, 0.6667, 0.1033], ["Si", 0.5, 0.1667, 0.1033], ["Si", 0.6667, 0.5, 0.1033], ["Si", 0.8333, 0.8333, 0.1033], ["Si", 0.6667, 1.0, 0.1033], ["Si", 0.8333, 0.3333, 0.1033], ["Si", 0.0, 0.6667, 0.1033], ["Si", 0.0, 0.1667, 0.1033], ["C", 0.1667, 0.6667, 0.1163], ["C", 0.3333, 0.0, 0.1163], ["C", 0.1667, 0.1667, 0.1163], ["C", 0.3333, 0.5, 0.1163], ["C", 0.5, 0.8333, 0.1163], ["C", 0.5, 0.3333, 0.1163], ["C", 0.6667, 0.6667, 0.1163], ["C", 0.8333, 0.0, 0.1163], ["C", 0.6667, 0.1667, 0.1163], ["C", 0.8333, 0.5, 0.1163], ["C", 0.0, 0.8333, 0.1163], ["C", 0.0, 0.3333, 0.1163], ["Si", 0.1667, 0.6667, 0.155], ["Si", 0.3333, 0.0, 0.155], ["Si", 0.1667, 0.1667, 0.155], ["Si", 0.3333, 0.5, 0.155], ["Si", 0.5, 0.8333, 0.155], ["Si", 0.5, 0.3333, 0.155], ["Si", 0.6667, 0.6667, 0.155], ["Si", 0.8333, 0.0, 0.155], ["Si", 0.6667, 0.1667, 0.155], ["Si", 0.8333, 0.5, 0.155], ["Si", 0.0, 0.8333, 0.155], ["Si", 0.0, 0.3333, 0.155], ["C", 1.0, 0.5, 0.1678], ["C", 0.1667, 0.8333, 0.1678], ["C", 0.0, 0.0, 0.1678], ["C", 0.1667, 0.3333, 0.1678], ["C", 0.3333, 0.6667, 0.1678], ["C", 0.3333, 0.1667, 0.1678], ["C", 0.5, 0.5, 0.1678], ["C", 0.6667, 0.8333, 0.1678], ["C", 0.5, 1.0, 0.1678], ["C", 0.6667, 0.3333, 0.1678], ["C", 0.8333, 0.6667, 0.1678], ["C", 0.8333, 0.1667, 0.1678], ["Si", 1.0, 0.5, 0.2067], ["Si", 0.1667, 0.8333, 0.2067], ["Si", 0.0, 0.0, 0.2067], ["Si", 0.1667, 0.3333, 0.2067], ["Si", 0.3333, 0.6667, 0.2067], ["Si", 0.3333, 0.1667, 0.2067], ["Si", 0.5, 0.5, 0.2067], ["Si", 0.6667, 0.8333, 0.2067], ["Si", 0.5, 1.0, 0.2067], ["Si", 0.6667, 0.3333, 0.2067], ["Si", 0.8333, 0.6667, 0.2067], ["Si", 0.8333, 0.1667, 0.2067], ["C", 0.1667, 0.6667, 0.2196], ["C", 0.3333, 0.0, 0.2196], ["C", 0.1667, 0.1667, 0.2196], ["C", 0.3333, 0.5, 0.2196], ["C", 0.5, 0.8333, 0.2196], ["C", 0.5, 0.3333, 0.2196], ["C", 0.6667, 0.6667, 0.2196], ["C", 0.8333, 0.0, 0.2196], ["C", 0.6667, 0.1667, 0.2196], ["C", 0.8333, 0.5, 0.2196], ["C", 0.0, 0.8333, 0.2196], ["C", 0.0, 0.3333, 0.2196], ["H", 0.1667, 0.6667, 0.2416], ["H", 0.3333, 0.0, 0.2416], ["H", 0.1667, 0.1667, 0.2416], ["H", 0.3333, 0.5, 0.2416], ["H", 0.5, 0.8333, 0.2416], ["H", 0.5, 0.3333, 0.2416], ["H", 0.6667, 0.6667, 0.2416], ["H", 0.8333, 0.0, 0.2416], ["H", 0.6667, 0.1667, 0.2416], ["H", 0.8333, 0.5, 0.2416], ["H", 0.0, 0.8333, 0.2416], ["H", 0.0, 0.3333, 0.2416], ["Si", 0.4739, 0.7323, 0.947], ["In", 0.8783, 0.9143, 0.7861], ["O", 0.6009, 0.5643, 0.7315], ["O", 0.5924, 0.3923, 0.6393], ["O", 0.1608, 0.2348, 0.8328], ["O", 0.0528, 0.3828, 0.7415], ["O", 0.558, 0.5055, 0.8843], ["O", 0.7815, 0.4687, 0.6804], ["O", 0.3366, 0.6986, 0.9673], ["O", 0.0473, 0.9568, 0.7633], ["Si", 0.9396, 0.8555, 0.8544], ["Si", 0.421, 0.0881, 0.9472], ["O", 0.4323, 0.3445, 0.8182], ["Si", 0.7272, 0.2967, 0.9455], ["O", 0.2018, 0.9926, 0.7189], ["O", 0.8902, 0.5816, 0.6334], ["Si", 0.3885, 0.3791, 0.889], ["O", 0.8011, 0.2086, 0.9622], ["O", 0.5091, 0.4874, 0.5955], ["O", 0.5237, 0.8471, 0.9221], ["O", 0.7761, 0.9658, 0.7069], ["In", 0.9689, 0.6296, 0.6949], ["O", 0.0586, 0.0387, 0.9157], ["O", 0.1711, 0.7977, 0.7536], ["O", 0.5194, 0.5649, 0.7822], ["O", 0.1589, 0.4997, 0.6419], ["O", 0.1326, 0.7872, 0.8079], ["Si", 0.4734, 0.5824, 0.7164], ["O", 0.0332, 0.5505, 0.7791], ["O", 0.6136, 0.792, 0.9674], ["O", 0.0584, 0.0441, 0.6799], ["Si", 0.6588, 0.8908, 0.7301], ["O", 0.1636, 0.7349, 0.6392], ["O", 0.4538, 0.5236, 0.685], ["O", 0.9483, 0.7531, 0.7227], ["O", 0.0127, 0.7754, 0.9225], ["O", 0.8193, 0.6905, 0.5939], ["In", 0.4658, 0.8989, 0.8094], ["O", 0.1615, 0.3429, 0.5974], ["O", 0.3127, 0.5082, 0.8188], ["O", 0.9653, 0.9747, 0.596], ["Si", 0.3583, 0.4208, 0.9468], ["O", 0.8079, 0.711, 0.8699], ["O", 0.817, 0.4388, 0.9258], ["O", 0.326, 0.2393, 0.6905], ["O", 0.2785, 0.3417, 0.6441], ["Si", 0.9645, 0.0811, 0.8961], ["O", 0.6052, 0.7833, 0.8746], ["O", 0.716, 0.022, 0.642], ["Si", 0.0856, 0.874, 0.7404], ["O", 0.5128, 0.7505, 0.7183], ["O", 0.6783, 0.8327, 0.5957], ["O", 0.659, 0.3455, 0.5933], ["Si", 0.1264, 0.4215, 0.8834], ["O", 0.7812, 0.2984, 0.6402], ["O", 0.5717, 0.1851, 0.9301], ["O", 0.3268, 0.7308, 0.7858], ["O", 0.7953, 0.0162, 0.9052], ["Si", 0.3025, 0.2169, 0.8365], ["Si", 0.1458, 0.3538, 0.6303], ["In", 0.8338, 0.5605, 0.8134], ["O", 0.8934, 0.8368, 0.8231], ["O", 0.9577, 0.0042, 0.8669], ["In", 0.0885, 0.6355, 0.9357], ["O", 0.3994, 0.5739, 0.9326], ["O", 0.4028, 0.7489, 0.6574], ["O", 0.2069, 0.3465, 0.9646], ["Si", 0.2102, 0.8906, 0.8348], ["O", 0.1335, 0.1934, 0.7287], ["O", 0.7974, 0.659, 0.7766], ["Si", 0.9917, 0.385, 0.7718], ["O", 0.031, 0.2542, 0.8944], ["O", 0.6677, 0.3532, 0.9704], ["O", 0.702, 0.7453, 0.9206], ["O", 0.8257, 0.6647, 0.9677], ["O", 0.1068, 0.7959, 0.5948], ["O", 0.8256, 0.1763, 0.5956], ["O", 0.9836, 0.2209, 0.639], ["Si", 0.8242, 0.8298, 0.6092], ["Si", 0.8202, 0.1817, 0.6287], ["O", 0.3695, 0.1751, 0.9683], ["O", 0.1194, 0.5386, 0.9026], ["Si", 0.174, 0.1114, 0.7041], ["In", 0.8542, 0.9785, 0.6691], ["Si", 0.7602, 0.4351, 0.6482], ["O", 0.8197, 0.2738, 0.7706], ["O", 0.266, 0.0595, 0.8266], ["Si", 0.2289, 0.6549, 0.6584], ["O", 0.293, 0.452, 0.881], ["O", 0.5698, 0.0958, 0.793], ["Si", 0.703, 0.1026, 0.7759], ["O", 0.1575, 0.6358, 0.6884], ["O", 0.6426, 0.0138, 0.7469], ["Si", 0.1672, 0.3573, 0.7242], ["O", 0.0113, 0.4971, 0.9675], ["O", 0.8169, 0.8189, 0.6412], ["O", 0.082, 0.4219, 0.8508], ["O", 0.3498, 0.2433, 0.8689], ["Si", 0.0412, 0.6559, 0.616], ["O", 0.3761, 0.2074, 0.598], ["O", 0.7038, 0.8116, 0.7552], ["O", 0.0868, 0.8459, 0.8584], ["Si", 0.4612, 0.5076, 0.8125], ["Si", 0.5262, 0.3544, 0.6085], ["Si", 0.6351, 0.6532, 0.8656], ["Si", 0.3134, 0.37, 0.6765], ["Si", 0.6607, 0.8524, 0.9053], ["O", 0.3487, 0.8776, 0.8434], ["Si", 0.101, 0.9419, 0.936], ["O", 0.3266, 0.4828, 0.7339], ["O", 0.5112, 0.0053, 0.597], ["O", 0.5846, 0.6172, 0.834], ["Si", 0.6578, 0.6391, 0.7611], ["O", 0.0554, 0.3354, 0.7972], ["O", 0.0146, 0.5201, 0.5958], ["In", 0.5067, 0.8512, 0.6228], ["O", 0.3638, 0.3271, 0.9211], ["O", 0.2757, 0.0035, 0.9289], ["O", 0.4733, 0.9979, 0.9675], ["O", 0.1725, 0.3724, 0.6907], ["In", 0.7861, 0.619, 0.9269], ["O", 0.3536, 0.6849, 0.5965], ["O", 0.0439, 0.9865, 0.9646], ["O", 0.1561, 0.8157, 0.9665], ["Si", 0.1716, 0.7173, 0.7812], ["O", 0.4921, 0.4743, 0.9684], ["O", 0.7639, 0.0187, 0.7951], ["Si", 0.1491, 0.3771, 0.825]]}, "structure_after_r2scan": {"lattice_angstrom": [[9.228, 5.328, 0.0], [-9.228, 5.328, 0.0], [0.0, 0.0, 48.725]], "sites_fractional": [["Si", 0.005, 0.5026, 0.5624], ["Si", 0.1581, 0.826, 0.5631], ["Si", 0.9971, 0.9972, 0.5626], ["Si", 0.1677, 0.3344, 0.5642], ["Si", 0.3383, 0.6704, 0.5639], ["Si", 0.3405, 0.1708, 0.5643], ["Si", 0.5009, 0.4985, 0.5621], ["Si", 0.6668, 0.8331, 0.561], ["Si", 0.5021, 0.0002, 0.5643], ["Si", 0.6688, 0.3348, 0.5602], ["Si", 0.8314, 0.6686, 0.5606], ["Si", 0.832, 0.1673, 0.5627], ["C", 0.1698, 0.6674, 0.5494], ["C", 0.3307, 0.9977, 0.5522], ["C", 0.1681, 0.1662, 0.552], ["C", 0.3333, 0.4994, 0.5506], ["C", 0.5022, 0.8352, 0.5495], ["C", 0.5004, 0.3331, 0.5481], ["C", 0.6638, 0.6655, 0.5485], ["C", 0.8335, 0.0016, 0.5494], ["C", 0.6666, 0.1665, 0.5494], ["C", 0.8371, 0.5028, 0.5495], ["C", 0.9991, 0.8341, 0.5485], ["C", 0.0009, 0.3332, 0.5505], ["Si", 0.1678, 0.6671, 0.5111], ["Si", 0.3328, 0.9996, 0.512], ["Si", 0.1673, 0.1666, 0.5118], ["Si", 0.3333, 0.5001, 0.5115], ["Si", 0.5005, 0.8339, 0.511], ["Si", 0.4995, 0.3331, 0.5104], ["Si", 0.6657, 0.6663, 0.5103], ["Si", 0.8334, 0.0006, 0.5108], ["Si", 0.6665, 0.1661, 0.5109], ["Si", 0.8346, 0.501, 0.5107], ["Si", 0.0003, 0.8339, 0.5105], ["Si", 0.0005, 0.3336, 0.5113], ["C", 0.1667, 0.5, 0.4979], ["C", 0.3333, 0.8333, 0.4979], ["C", 0.1667, 1.0, 0.4979], ["C", 0.3333, 0.3333, 0.4979], ["C", 0.5, 0.6667, 0.4979], ["C", 0.5, 0.1667, 0.4979], ["C", 0.6667, 0.5, 0.4979], ["C", 0.8333, 0.8333, 0.4979], ["C", 0.6667, 1.0, 0.4979], ["C", 0.8333, 0.3333, 0.4979], ["C", 0.0, 0.6667, 0.4979], ["C", 0.0, 0.1667, 0.4979], ["Si", 0.1667, 0.5, 0.4591], ["Si", 0.3333, 0.8333, 0.4591], ["Si", 0.1667, 1.0, 0.4591], ["Si", 0.3333, 0.3333, 0.4591], ["Si", 0.5, 0.6667, 0.4591], ["Si", 0.5, 0.1667, 0.4591], ["Si", 0.6667, 0.5, 0.4591], ["Si", 0.8333, 0.8333, 0.4591], ["Si", 0.6667, 1.0, 0.4591], ["Si", 0.8333, 0.3333, 0.4591], ["Si", 0.0, 0.6667, 0.4591], ["Si", 0.0, 0.1667, 0.4591], ["C", 0.1667, 0.6667, 0.4461], ["C", 0.3333, 0.0, 0.4461], ["C", 0.1667, 0.1667, 0.4461], ["C", 0.3333, 0.5, 0.4461], ["C", 0.5, 0.8333, 0.4461], ["C", 0.5, 0.3333, 0.4461], ["C", 0.6667, 0.6667, 0.4461], ["C", 0.8333, 0.0, 0.4461], ["C", 0.6667, 0.1667, 0.4461], ["C", 0.8333, 0.5, 0.4461], ["C", 0.0, 0.8333, 0.4461], ["C", 0.0, 0.3333, 0.4461], ["Si", 0.1667, 0.6667, 0.4074], ["Si", 0.3333, 0.0, 0.4074], ["Si", 0.1667, 0.1667, 0.4074], ["Si", 0.3333, 0.5, 0.4074], ["Si", 0.5, 0.8333, 0.4074], ["Si", 0.5, 0.3333, 0.4074], ["Si", 0.6667, 0.6667, 0.4074], ["Si", 0.8333, 0.0, 0.4074], ["Si", 0.6667, 0.1667, 0.4074], ["Si", 0.8333, 0.5, 0.4074], ["Si", 0.0, 0.8333, 0.4074], ["Si", 0.0, 0.3333, 0.4074], ["C", 1.0, 0.5, 0.3946], ["C", 0.1667, 0.8333, 0.3946], ["C", 0.0, 0.0, 0.3946], ["C", 0.1667, 0.3333, 0.3946], ["C", 0.3333, 0.6667, 0.3946], ["C", 0.3333, 0.1667, 0.3946], ["C", 0.5, 0.5, 0.3946], ["C", 0.6667, 0.8333, 0.3946], ["C", 0.5, 1.0, 0.3946], ["C", 0.6667, 0.3333, 0.3946], ["C", 0.8333, 0.6667, 0.3946], ["C", 0.8333, 0.1667, 0.3946], ["Si", 1.0, 0.5, 0.3557], ["Si", 0.1667, 0.8333, 0.3557], ["Si", 0.0, 0.0, 0.3557], ["Si", 0.1667, 0.3333, 0.3557], ["Si", 0.3333, 0.6667, 0.3557], ["Si", 0.3333, 0.1667, 0.3557], ["Si", 0.5, 0.5, 0.3557], ["Si", 0.6667, 0.8333, 0.3557], ["Si", 0.5, 1.0, 0.3557], ["Si", 0.6667, 0.3333, 0.3557], ["Si", 0.8333, 0.6667, 0.3557], ["Si", 0.8333, 0.1667, 0.3557], ["C", 0.1667, 0.6667, 0.3428], ["C", 0.3333, 0.0, 0.3428], ["C", 0.1667, 0.1667, 0.3428], ["C", 0.3333, 0.5, 0.3428], ["C", 0.5, 0.8333, 0.3428], ["C", 0.5, 0.3333, 0.3428], ["C", 0.6667, 0.6667, 0.3428], ["C", 0.8333, 0.0, 0.3428], ["C", 0.6667, 0.1667, 0.3428], ["C", 0.8333, 0.5, 0.3428], ["C", 0.0, 0.8333, 0.3428], ["C", 0.0, 0.3333, 0.3428], ["H", 0.1667, 0.6667, 0.3208], ["H", 0.3333, 0.0, 0.3208], ["H", 0.1667, 0.1667, 0.3208], ["H", 0.3333, 0.5, 0.3208], ["H", 0.5, 0.8333, 0.3208], ["H", 0.5, 0.3333, 0.3208], ["H", 0.6667, 0.6667, 0.3208], ["H", 0.8333, 0.0, 0.3208], ["H", 0.6667, 0.1667, 0.3208], ["H", 0.8333, 0.5, 0.3208], ["H", 0.0, 0.8333, 0.3208], ["H", 0.0, 0.3333, 0.3208], ["Si", 0.0036, 0.5019, 0.9994], ["Si", 0.1612, 0.8311, 0.0002], ["Si", 0.0068, 0.9945, 0.9965], ["Si", 0.1712, 0.3333, 0.9982], ["Si", 0.3317, 0.6721, 0.0006], ["Si", 0.3388, 0.1653, 0.0009], ["Si", 0.4995, 0.4961, 0.0013], ["Si", 0.6579, 0.8244, 0.9987], ["Si", 0.4936, 0.9977, 0.001], ["Si", 0.6676, 0.3377, 0.0025], ["Si", 0.832, 0.6663, 0.0009], ["Si", 0.8261, 0.1715, 0.9958], ["C", 0.1657, 0.6672, 0.0133], ["C", 0.329, 0.9966, 0.0141], ["C", 0.1682, 0.1657, 0.0113], ["C", 0.3327, 0.502, 0.0123], ["C", 0.4998, 0.8347, 0.0134], ["C", 0.4998, 0.3328, 0.0146], ["C", 0.6635, 0.6642, 0.0134], ["C", 0.8323, 0.9994, 0.0069], ["C", 0.6637, 0.1657, 0.0127], ["C", 0.8367, 0.5011, 0.0136], ["C", 0.9972, 0.8321, 0.0138], ["C", 0.9995, 0.3294, 0.0106], ["Si", 0.1665, 0.667, 0.0517], ["Si", 0.3323, 0.9993, 0.052], ["Si", 0.1667, 0.1661, 0.0508], ["Si", 0.3331, 0.5005, 0.0513], ["Si", 0.5002, 0.8337, 0.0518], ["Si", 0.5, 0.3333, 0.0524], ["Si", 0.6661, 0.6664, 0.0517], ["Si", 0.8336, 0.0004, 0.0497], ["Si", 0.6667, 0.1664, 0.0515], ["Si", 0.8348, 0.501, 0.0518], ["Si", 1.0, 0.8337, 0.0517], ["Si", 0.9997, 0.332, 0.0505], ["C", 0.1667, 0.5, 0.0645], ["C", 0.3333, 0.8333, 0.0645], ["C", 0.1667, 1.0, 0.0645], ["C", 0.3333, 0.3333, 0.0645], ["C", 0.5, 0.6667, 0.0645], ["C", 0.5, 0.1667, 0.0645], ["C", 0.6667, 0.5, 0.0645], ["C", 0.8333, 0.8333, 0.0645], ["C", 0.6667, 1.0, 0.0645], ["C", 0.8333, 0.3333, 0.0645], ["C", 0.0, 0.6667, 0.0645], ["C", 0.0, 0.1667, 0.0645], ["Si", 0.1667, 0.5, 0.1033], ["Si", 0.3333, 0.8333, 0.1033], ["Si", 0.1667, 1.0, 0.1033], ["Si", 0.3333, 0.3333, 0.1033], ["Si", 0.5, 0.6667, 0.1033], ["Si", 0.5, 0.1667, 0.1033], ["Si", 0.6667, 0.5, 0.1033], ["Si", 0.8333, 0.8333, 0.1033], ["Si", 0.6667, 1.0, 0.1033], ["Si", 0.8333, 0.3333, 0.1033], ["Si", 0.0, 0.6667, 0.1033], ["Si", 0.0, 0.1667, 0.1033], ["C", 0.1667, 0.6667, 0.1163], ["C", 0.3333, 0.0, 0.1163], ["C", 0.1667, 0.1667, 0.1163], ["C", 0.3333, 0.5, 0.1163], ["C", 0.5, 0.8333, 0.1163], ["C", 0.5, 0.3333, 0.1163], ["C", 0.6667, 0.6667, 0.1163], ["C", 0.8333, 0.0, 0.1163], ["C", 0.6667, 0.1667, 0.1163], ["C", 0.8333, 0.5, 0.1163], ["C", 0.0, 0.8333, 0.1163], ["C", 0.0, 0.3333, 0.1163], ["Si", 0.1667, 0.6667, 0.155], ["Si", 0.3333, 0.0, 0.155], ["Si", 0.1667, 0.1667, 0.155], ["Si", 0.3333, 0.5, 0.155], ["Si", 0.5, 0.8333, 0.155], ["Si", 0.5, 0.3333, 0.155], ["Si", 0.6667, 0.6667, 0.155], ["Si", 0.8333, 0.0, 0.155], ["Si", 0.6667, 0.1667, 0.155], ["Si", 0.8333, 0.5, 0.155], ["Si", 0.0, 0.8333, 0.155], ["Si", 0.0, 0.3333, 0.155], ["C", 1.0, 0.5, 0.1678], ["C", 0.1667, 0.8333, 0.1678], ["C", 0.0, 0.0, 0.1678], ["C", 0.1667, 0.3333, 0.1678], ["C", 0.3333, 0.6667, 0.1678], ["C", 0.3333, 0.1667, 0.1678], ["C", 0.5, 0.5, 0.1678], ["C", 0.6667, 0.8333, 0.1678], ["C", 0.5, 1.0, 0.1678], ["C", 0.6667, 0.3333, 0.1678], ["C", 0.8333, 0.6667, 0.1678], ["C", 0.8333, 0.1667, 0.1678], ["Si", 1.0, 0.5, 0.2067], ["Si", 0.1667, 0.8333, 0.2067], ["Si", 0.0, 0.0, 0.2067], ["Si", 0.1667, 0.3333, 0.2067], ["Si", 0.3333, 0.6667, 0.2067], ["Si", 0.3333, 0.1667, 0.2067], ["Si", 0.5, 0.5, 0.2067], ["Si", 0.6667, 0.8333, 0.2067], ["Si", 0.5, 1.0, 0.2067], ["Si", 0.6667, 0.3333, 0.2067], ["Si", 0.8333, 0.6667, 0.2067], ["Si", 0.8333, 0.1667, 0.2067], ["C", 0.1667, 0.6667, 0.2196], ["C", 0.3333, 0.0, 0.2196], ["C", 0.1667, 0.1667, 0.2196], ["C", 0.3333, 0.5, 0.2196], ["C", 0.5, 0.8333, 0.2196], ["C", 0.5, 0.3333, 0.2196], ["C", 0.6667, 0.6667, 0.2196], ["C", 0.8333, 0.0, 0.2196], ["C", 0.6667, 0.1667, 0.2196], ["C", 0.8333, 0.5, 0.2196], ["C", 0.0, 0.8333, 0.2196], ["C", 0.0, 0.3333, 0.2196], ["H", 0.1667, 0.6667, 0.2416], ["H", 0.3333, 0.0, 0.2416], ["H", 0.1667, 0.1667, 0.2416], ["H", 0.3333, 0.5, 0.2416], ["H", 0.5, 0.8333, 0.2416], ["H", 0.5, 0.3333, 0.2416], ["H", 0.6667, 0.6667, 0.2416], ["H", 0.8333, 0.0, 0.2416], ["H", 0.6667, 0.1667, 0.2416], ["H", 0.8333, 0.5, 0.2416], ["H", 0.0, 0.8333, 0.2416], ["H", 0.0, 0.3333, 0.2416], ["Si", 0.4687, 0.7222, 0.9466], ["In", 0.91, 0.9104, 0.7852], ["O", 0.5924, 0.5175, 0.7315], ["O", 0.5925, 0.3819, 0.6393], ["O", 0.1711, 0.1693, 0.8285], ["O", 0.0323, 0.337, 0.7417], ["O", 0.5513, 0.4677, 0.8821], ["O", 0.7824, 0.4554, 0.6801], ["O", 0.336, 0.6952, 0.9669], ["O", 0.0607, 0.8784, 0.7699], ["Si", 0.9423, 0.8101, 0.8535], ["Si", 0.4163, 0.0755, 0.9473], ["O", 0.4525, 0.3018, 0.8214], ["Si", 0.7207, 0.2778, 0.9457], ["O", 0.2114, 0.9626, 0.7233], ["O", 0.8921, 0.5733, 0.6337], ["Si", 0.384, 0.3466, 0.8889], ["O", 0.7988, 0.1974, 0.9622], ["O", 0.5115, 0.4833, 0.5957], ["O", 0.5252, 0.8282, 0.9198], ["O", 0.7641, 0.9104, 0.7084], ["In", 0.9811, 0.6005, 0.692], ["O", 0.0391, 0.9703, 0.9152], ["O", 0.2046, 0.7556, 0.7555], ["O", 0.5353, 0.5147, 0.7829], ["O", 0.1814, 0.4873, 0.6428], ["O", 0.1513, 0.7406, 0.8096], ["Si", 0.4595, 0.5378, 0.7198], ["O", 0.0543, 0.5091, 0.7832], ["O", 0.612, 0.7845, 0.9661], ["O", 0.0431, 0.9895, 0.6849], ["Si", 0.6649, 0.843, 0.7341], ["O", 0.1628, 0.7131, 0.6403], ["O", 0.4326, 0.4873, 0.6879], ["O", 0.9746, 0.7058, 0.7253], ["O", 0.014, 0.732, 0.924], ["O", 0.8221, 0.6857, 0.5938], ["In", 0.4925, 0.8337, 0.8199], ["O", 0.1676, 0.3331, 0.5977], ["O", 0.3139, 0.4442, 0.8164], ["O", 0.9673, 0.9705, 0.596], ["Si", 0.3533, 0.4128, 0.9467], ["O", 0.8043, 0.6694, 0.8672], ["O", 0.8151, 0.4155, 0.9247], ["O", 0.3118, 0.201, 0.6932], ["O", 0.2699, 0.3052, 0.646], ["Si", 0.9648, 0.0288, 0.8951], ["O", 0.6018, 0.7536, 0.8713], ["O", 0.7227, 0.0144, 0.6433], ["Si", 0.1093, 0.8252, 0.7427], ["O", 0.5072, 0.7058, 0.7263], ["O", 0.6809, 0.8286, 0.5956], ["O", 0.6615, 0.3427, 0.5933], ["Si", 0.1179, 0.3628, 0.8787], ["O", 0.7852, 0.2897, 0.64], ["O", 0.5668, 0.1731, 0.9298], ["O", 0.3574, 0.6909, 0.7907], ["O", 0.7957, 0.9783, 0.9017], ["Si", 0.3182, 0.1698, 0.8383], ["Si", 0.1523, 0.3369, 0.6305], ["In", 0.9088, 0.5976, 0.806], ["O", 0.9066, 0.7903, 0.8204], ["O", 0.9614, 0.9598, 0.8644], ["In", 0.0548, 0.5605, 0.928], ["O", 0.3869, 0.5624, 0.9316], ["O", 0.4164, 0.7452, 0.6568], ["O", 0.2028, 0.3405, 0.9644], ["Si", 0.2254, 0.8426, 0.8382], ["O", 0.1186, 0.146, 0.7323], ["O", 0.7963, 0.5637, 0.7712], ["Si", 0.9898, 0.338, 0.7734], ["O", 0.0432, 0.2031, 0.8924], ["O", 0.6714, 0.3513, 0.9693], ["O", 0.6849, 0.6991, 0.9155], ["O", 0.8259, 0.6748, 0.9686], ["O", 0.1114, 0.7897, 0.5957], ["O", 0.829, 0.1672, 0.596], ["O", 0.9881, 0.2115, 0.6396], ["Si", 0.8268, 0.8249, 0.6088], ["Si", 0.8253, 0.1725, 0.6291], ["O", 0.3685, 0.1673, 0.9678], ["O", 0.0888, 0.4767, 0.894], ["Si", 0.1657, 0.0676, 0.7075], ["In", 0.8512, 0.9576, 0.6702], ["Si", 0.7604, 0.4242, 0.6475], ["O", 0.8169, 0.2334, 0.7774], ["O", 0.2954, 0.0131, 0.8307], ["Si", 0.2441, 0.6437, 0.658], ["O", 0.2908, 0.417, 0.8775], ["O", 0.5712, 0.0253, 0.8003], ["Si", 0.7098, 0.0573, 0.782], ["O", 0.1769, 0.62, 0.6887], ["O", 0.6666, 0.9712, 0.7528], ["Si", 0.1522, 0.3101, 0.7264], ["O", 0.0141, 0.4978, 0.9668], ["O", 0.8181, 0.8095, 0.6408], ["O", 0.0719, 0.3452, 0.8458], ["O", 0.3439, 0.2021, 0.871], ["Si", 0.0439, 0.6475, 0.616], ["O", 0.3778, 0.2031, 0.5978], ["O", 0.7287, 0.7648, 0.7575], ["O", 0.0848, 0.7928, 0.8576], ["Si", 0.471, 0.4584, 0.8128], ["Si", 0.5276, 0.3489, 0.6083], ["Si", 0.6319, 0.6189, 0.8653], ["Si", 0.2977, 0.3301, 0.6786], ["Si", 0.6539, 0.8201, 0.9031], ["O", 0.3471, 0.8094, 0.849], ["Si", 0.1017, 0.902, 0.9405], ["O", 0.3113, 0.4342, 0.737], ["O", 0.5149, 0.0028, 0.5971], ["O", 0.584, 0.587, 0.833], ["Si", 0.6665, 0.5844, 0.7607], ["O", 0.0654, 0.2718, 0.7929], ["O", 0.017, 0.5127, 0.596], ["In", 0.5131, 0.847, 0.6217], ["O", 0.359, 0.3144, 0.9215], ["O", 0.2752, 0.9856, 0.9285], ["O", 0.4737, 0.9911, 0.9676], ["O", 0.1531, 0.3238, 0.6931], ["In", 0.7864, 0.6, 0.9307], ["O", 0.3537, 0.6824, 0.5965], ["O", 0.0407, 0.9821, 0.9642], ["O", 0.1522, 0.8273, 0.9673], ["Si", 0.2066, 0.6772, 0.7833], ["O", 0.4898, 0.4721, 0.9677], ["O", 0.7883, 0.9865, 0.8005], ["Si", 0.1529, 0.3086, 0.8216]]}, "definitions": "The barrier for holes is the channel's valence edge less the insulator's, and that for electrons is the insulator's conduction edge less the channel's. By our own rule, the glass's valence edge passes over one filled level for every 20 anions, which in oxides usually puts it 0.2 to 0.7 eV under the highest, and with nitrogen can put it further. Its conduction edge passes over up to as many empty levels that are spread over fewer than ten atoms.", "run_times": ["r²SCAN and HSE06 on the channel's crystal (8 atoms): 8 s on 16 vCPUs (Intel Xeon).", "melt, quench and vibrations of the glass with PET-MAD, 6 runs (116 atoms): 4,463 to 4,695 s each on 4 vCPUs (AMD EPYC).", "r²SCAN relaxation of the glass in the DFT code, 6 runs (116 atoms): 132 to 743 s each on 16 vCPUs (AMD EPYC, Intel Xeon).", "levels of the glass in the DFT code, once with HSE06 and twice with dielectric-dependent PBE0, 6 runs (116 atoms): 223 to 407 s each on 16 vCPUs (AMD EPYC).", "melt and quench of the insulator on the channel with PET-MAD, 10 runs (296 atoms): 887 to 1,722 s each on 16 vCPUs (AMD EPYC, Intel Xeon).", "r²SCAN relaxation of the stack in the DFT code, 10 runs (392 atoms): 212 to 530 s each on 16 vCPUs (AMD EPYC, Intel Xeon)."]}